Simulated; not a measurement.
{"formula": "Ba4NdMn3O12", "space_group": "R-3m", "property": "band gap", "method": {"name": "HSE06, without phonons or spin–orbit coupling", "program": "our DFT code", "known_error": "In our tests HSE06 and r²SCAN disagreed on which magnets are half-metals, as on Co₂MnSi and Co₂FeSi, and we have no test of one spin's gap against measurement."}, "notes": ["HSE06 exaggerates a metal's splitting of the spins, and can make a half-metal of one that really has no such gap, or no moments.", "The calculation keeps the crystal's symmetry, so it could miss a gap that needs orbitals or charges to order, or atoms to pair.", "The remaining notes are on the crystal's structure and ground state.", "Nd is calculated as trivalent, with its 4f electrons held in the core, so their moment and levels are left out. Its PAW file is pslibrary's, regenerated with an added f projector that was set by agreement with VASP.", "r²SCAN+U can choose the wrong magnetic order, or give one to a crystal that really has none."], "caution": "Some of these results are doubtful; see the notes after them.", "structure": {"cell": {"a": 5.832, "c": 29.339}, "sites": [["Ba", "6c", 0, 0, 0.1309], ["Ba", "6c", 0, 0, 0.2769], ["Nd", "3a", 0, 0, 0], ["Mn", "3b", 0, 0, 0.5], ["Mn", "6c", 0, 0, 0.4127], ["O", "18h", 0.1458, 0.8542, 0.4592], ["O", "18h", 0.1545, 0.8455, 0.6184]], "relaxed_in": "r²SCAN+U (U = 1.7 eV on Mn)", "starting_structure": "a calculated one from the Materials Project"}, "values": {"band_gap_eV": 0.0, "gap_of_one_spin_eV": 3.69, "sizes_of_the_largest_moments_within_atomic_spheres_μB": {"Mn": 2.58}}, "ground_state": {"method": "r²SCAN+U", "program": "our DFT code", "energy_above_hull_meV_per_atom": 39, "band_gap_eV": 0.0, "magnetic_order_without_4f_moments": "ferromagnetic", "kind_of_order_is_decided_in_this_method": false}, "notes_on_the_results": {"notes": ["The bands touch, cross or nearly do, so any gap is under 0.05 eV.", "The band edges aren't followed once the gap has closed, so how far the bands overlap or have crossed is unknown.", "It is a half-metal in HSE06: the minority spin has a gap of 3.69 eV, with the Fermi level about 0.2 eV above the gap's lower edge.", "HSE06's state is the lower of two that were found with the d or f orbitals filled differently, by 8 meV per atom.", "In r²SCAN+U it isn't a half-metal.", "HSE06's run for the gap ends with other moments than the ground state's: the net moment per formula unit goes from 8.31 to 8.00 μB.", "The remaining notes are on the crystal's structure and ground state.", "The magnetic order is undecided, since the lowest states are too close to rank with confidence.", "The ground state's Fermi level lies about 0.1 eV below a gap of about 2.7 eV, with 1 hole between them for every 20 atoms. A functional without exact exchange, or a high symmetry, can spread out a carrier that the real crystal traps.", "The crystal comes out as a metal with its U, which suits insulators: a U favours moments, and an order of charges or orbitals that would open a gap can be missed."]}, "run_times": {"this_property": ["Our DFT code, HSE06 single point with band energies (20 atoms, 64 k-points, bands at 9 k-points, spin-polarised): 17 min on 16 vCPUs (Intel Xeon).", "Our DFT code, HSE06 single point with band energies (20 atoms, 64 k-points, bands at 9 k-points, spin-polarised): 12 min on 32 vCPUs (AMD EPYC).", "Our DFT code, PBEsol+U single point, 6 runs (20 atoms, 16 k-points, spin-polarised): 12 to 32 s each on 4 vCPUs (AMD EPYC), summing to 2.2 min.", "Our DFT code, PBEsol+U search for the lowest filling of the orbitals (20 atoms, 16 k-points, spin-polarised, light settings): 10 s on 4 vCPUs (AMD EPYC).", "Together these used 11 vCPU-hours."]}}